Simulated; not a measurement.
{"formula": "CeRhIn5", "space_group": "P4/mmm", "property": "Bader charges", "method": {"name": "r²SCAN, with Bader's analysis of the density", "program": "our DFT code", "known_error": "In our tests on over 100 crystals, our DFT code's and VASP's mean charges of an element differed by 0.01 e in the median, and by about 0.3 e at most, in perchlorates, where our DFT code's match a calculation with all the electrons."}, "notes": ["Sites are numbered by element in the order of the structure's list, and are given only where an element's atoms differ by 0.05 e or more.", "A Bader charge is not an oxidation state: in a salt it's usually smaller, and in an alloy it also counts how the atoms share the space.", "Our own script averages the atoms' charges, and gives any maximum of the density on a bond between two like atoms of a non-metal or metalloid to those atoms.", "The remaining notes are on the crystal's structure and ground state.", "r²SCAN leaves the 4f electron of trivalent Ce at the Fermi level, which can make an insulator a metal. A partly filled 4f shell has several states in r²SCAN, and a calculation can end in one that is up to 0.1 eV per atom above the lowest.", "r²SCAN can give a metal moments that are too large, or that the real one lacks, and can choose the wrong order."], "caution": "Some of these results are doubtful; see the notes after them.", "structure": {"cell": {"a": 4.686, "c": 7.53}, "sites": [["Ce", "1a", 0, 0, 0], ["Rh", "1b", 0, 0, 0.5], ["In", "1c", 0.5, 0.5, 0], ["In", "4i", 0, 0.5, 0.3051]], "relaxed_in": "r²SCAN", "starting_structure": "a calculated one from the Materials Project"}, "values": {"mean_charges_e": null}, "ground_state": {"method": "r²SCAN", "program": "our DFT code", "energy_above_hull_meV_per_atom": 0, "magnetic_order": "antiferromagnetic"}, "notes_on_the_results": {"notes": ["A run for this analysis departs from the ground state's: a moment differs by 1.91 μB. So one of the two isn't converged, or they are in different states. For that reason its figures, which follow, don't count as the crystal's values.", "Bader charges, in e, as each element's mean: Ce +1.22, Rh −0.99 and In −0.04.", "Where an element's atoms differ, their charges by site are: In1 −0.44 and In2 +0.05.", "The atoms' regions have mean volumes, in Å³, of: Ce 22.0, Rh 21.8 and In 24.3."]}, "run_times": {"this_property": ["Our DFT code, r²SCAN single point with Bader charges (14 atoms, 256 k-points, spin-polarised): 4.4 min on 16 vCPUs (AMD EPYC)."]}}